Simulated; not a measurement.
{"formula": "TbGa2", "space_group": "P6/mmm", "property": "relaxed structure and formation energy", "method": {"name": "r²SCAN", "program": "our DFT code", "known_error": "On compounds of trivalent lanthanides with 4f in the core in our tests, it missed measured volumes by 1.5% and five formation enthalpies by 0.1 eV per atom on average. Its competing phases and elements may have used one too. Put on one zero, their energies agreed within 0.13 meV per atom in nine of ten, but about one magnetic run in fifty ended in another state."}, "notes": ["A learned potential took the relaxation's first steps, and DFT finished it. No distortion of lower symmetry was looked for, except any that an order of spins or orbitals brings, so the crystal may be unstable against one.", "The hull is built from a list of measured and predicted phases of these elements, in the same method. Most of those were relaxed by a learned potential and then loosely by DFT, which in a few left the potential's cell as it was.", "The states at the Fermi level are averaged over about 0.1 eV.", "Tb is calculated as trivalent, with its 4f electrons held in the core, so their moment and levels are left out. Its PAW file is pslibrary's, regenerated with an added f projector that was set by agreement with VASP."], "values": {"formation_energy_eV_per_atom": -0.78, "energy_above_hull_meV_per_atom": 0, "band_gap_eV": 0.0, "states_at_fermi_level_per_eV_per_atom": 0.36, "unenhanced_sommerfeld_coefficient_mJ_per_K2_per_mol_of_atoms": 0.85, "density_g_per_cm3": 7.93, "volume_Å3_per_atom": 20.84, "magnetic_order_without_4f_moments": "none", "dimensions_of_bonding": 3, "is_polar": false, "nearest_neighbours_Å": {"Ga–Ga": 2.41, "Tb–Ga": 3.18}, "neighbours": {"Tb": "12 Ga at 3.18 Å", "Ga": "3 Ga at 2.41 Å and 6 Tb at 3.18 Å"}, "lowest_mixture_of_other_formulas": [{"formula": "Tb3Ga5", "space_group": "Pnma", "share_of_atoms": 0.593, "formation_energy_eV_per_atom": -0.745, "structure_is_from": "the Materials Project"}, {"formula": "Tb3Ga8", "space_group": "Immm", "share_of_atoms": 0.407, "formation_energy_eV_per_atom": -0.631, "structure_is_from": "Alexandria"}], "energy_above_that_mixture_meV_per_atom": -81}, "measured": ["Measured at an unlisted temperature: a = 4.209 Å and c = 4.095 Å (Transactions of the Metallurgical Society of AIME 221, 201, 1961; COD 1523792). The relaxed volume is 0.5% smaller.", "The measured magnetic order is antiferromagnetic, incommensurate, with k = (1/3, 1/3, 0.189), by neutron diffraction, on a powder, at low temperature (Auneau et al., Physica B Condensed Matter, 1995). The calculation holds the 4f electrons of Tb in the core, and so leaves out their moments.", "The measured Néel temperature is 18.5 K (Auneau et al., Physica B Condensed Matter, 1995). The calculation holds the 4f electrons of Tb in the core, and so leaves out their moments.", "The measured direction of the moments is in the basal plane, below 18.5 K, by magnetisation measurements, on a single crystal (Auneau et al., Physica B Condensed Matter, 1995). The calculation holds the 4f electrons of Tb in the core, and so leaves out their moments.", "A real order can be non-collinear, or repeat over a longer distance than any of the few arrangements that are calculated.", "Measured: formation enthalpy -216.9 kJ/mol, or -0.7493 eV/atom (high-temperature direct synthesis calorimetry).", "Measured: formation enthalpy -216.9 kJ/mol (high-temperature direct synthesis calorimetry).", "Measured: volume 20.25 Å³/atom (diffraction).", "Measured: volume 20.94 Å³/atom (diffraction)."], "structure": {"cell": {"a": 4.178, "c": 4.134}, "sites": [["Tb", "1a", 0, 0, 0], ["Ga", "2d", "1/3", "2/3", 0.5]], "relaxed_in": "r²SCAN", "before_relaxation": {"source": "a measured one from the Crystallography Open Database", "space_group": "P6/mmm", "cell": {"a": 4.209, "c": 4.095}, "sites": [["Tb", "1a", 0, 0, 0], ["Ga", "2d", "1/3", "2/3", 0.5]]}}, "notes_on_the_results": {"notes": ["The formation energy is relative to hcp Tb (with weak ferromagnetic 5d moments in r²SCAN; another order or stacking of that metal may lie slightly lower) and α-Ga.", "Learned potentials relaxed some other structures of this formula and put them higher, and DFT didn't calculate them. The nearest are in space groups Imma and Fd-3m, and are estimated to lie about 60 and 150 meV per atom higher.", "The relaxed crystal is itself among the listed phases, one from the Materials Project, and the Materials Project or the COD lists a sample in its space group.", "Formation energies here have false steps from one lanthanide to the next. The energy above the hull mostly cancels these steps. These calculations overstate the lanthanides' contraction. In our r²SCAN tests against measured cells, insulators' volumes were typically 2% too large with Pr or Nd and 1 to 2% too small with Dy to Tm, against 0.5% too large with Y, La or Lu.", "No lower state came from starting with parallel spins.", "In r²SCAN the crystal came out without moments, but a metal with much Tb can have a lower state with weak 5d moments, as the element has. Its formation energy, and any height above the hull, would then be slightly too high."]}, "run_times": {"relaxation_and_ground_state": ["The learned potential PET-OMat, first guess at the structure, which DFT may not use (3 atoms): 9 s on 4 vCPUs (AMD EPYC).", "Our DFT code, r²SCAN single point, 4 runs (3 atoms): from 4 s (9×9×9 k-mesh, light settings) to 7 s (9×9×9 k-mesh, spin-polarised, light settings) on 4 vCPUs (AMD EPYC), summing to 22 s.", "Our DFT code, r²SCAN relaxation (3 atoms, 9×9×9 k-mesh, 5 steps): 7 s on 4 vCPUs (AMD EPYC).", "Our DFT code, r²SCAN relaxation (3 atoms, 16×16×16 k-mesh, 6 steps): 7 s on 16 vCPUs (Intel Xeon).", "Our DFT code, r²SCAN single point with band energies (3 atoms, 10×10×10 k-mesh, bands at 278 k-points): 8 s on 4 vCPUs (AMD EPYC).", "Together these used 4.9 vCPU-minutes."]}}